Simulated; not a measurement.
{"formula": "CaCo4Sn4Ge2", "space_group": "I-42m", "property": "electric field gradients and quadrupole couplings", "method": {"name": "r²SCAN", "program": "dft", "known_error": "In our tests on 74 crystals, none a known magnet or with a U, 83 quadrupole couplings lay typically 10% from the measured ones, but small ones can be far off, and in four salts with nearly degenerate d orbitals Fe's Mössbauer splittings were mostly 1.6 to 3 times too large."}, "notes": ["The gradients are for atoms at rest. Vzz is the tensor's principal value of largest size. A coupling is the size of eQVzz/h, for the isotope's tabulated quadrupole moment Q (Stone, IAEA, INDC(NDS)-0833, 2021).", "Spin–orbit coupling is left out, which can move the gradients at and beside Sn. In our tests it moved some heavy elements' by next to nothing, and Bi's in Bi₂Se₃ by over half.", "The gradients are those of the magnetic state, whose order, uneven filling of the orbitals or slight distortion can give a site a gradient or an asymmetry that the structure's symmetry forbids. Where it makes a site's atoms differ, the largest is given. An NQR line leaves out the hyperfine field of that order, which would split it.", "The remaining notes are on the crystal's structure and ground state.", "r²SCAN puts the magnetic metals Cr, Fe and Co too low in energy beside many of their compounds, so one that has been made can seem unstable, most of all where that element is among its competing phases. r²SCAN puts grey tin, the reference for Sn, about 0.1 eV per atom too far below white tin, the metal (against the real difference in Mehl et al., arXiv:2010.07168). So a metal's formation energy can be about 0.1 eV too high for each Sn atom, as our fit to measured intermetallics also finds, with a wide scatter. That changes its energy above the hull only where elemental Sn is a competing phase."], "caution": "Some of these results are doubtful; see the notes after them.", "values": {"sites": {"Ca": {"Vzz_1e21_V_per_m2": 3.92, "asymmetry": 0.0, "isotope": "43Ca", "quadrupole_coupling_size_MHz": 3.87, "highest_NQR_line_MHz": 0.829}, "Co": {"Vzz_1e21_V_per_m2": -4.5, "asymmetry": 0.14, "Vzz_axis": "at right angles to c", "isotope": "59Co", "quadrupole_coupling_size_MHz": 45.7, "highest_NQR_line_MHz": 9.78}, "Sn": {"Vzz_1e21_V_per_m2": -25.3, "asymmetry": 0.21}, "Ge": {"Vzz_1e21_V_per_m2": 16.0, "asymmetry": 0.3, "isotope": "73Ge", "quadrupole_coupling_size_MHz": 76.0, "highest_NQR_line_MHz": 12.6}}}, "structure": {"cell": {"a": 6.377, "c": 9.416}, "sites": [["Ca", "2a", 0, 0, 0], ["Co", "8i", 0.1766, 0.1766, 0.4293], ["Sn", "8i", 0.1781, 0.1781, 0.7051], ["Ge", "4c", 0, 0.5, 0]], "relaxed_in": "r²SCAN", "starting_structure": "a calculated one from the Open Quantum Materials Database"}, "ground_state": {"method": "r²SCAN", "program": "dft", "energy_above_hull_meV_per_atom": 66, "magnetic_order": "ferromagnetic", "kind_of_order_is_decided_in_this_method": false}, "notes_on_the_results": {"notes": ["Among the atoms of Co, Vzz lies along 4 different directions.", "By Löwdin's projections, Co's d orbitals hold 8.08 electrons, and dxy + dx²−y² − (dxz + dyz)/2 − dz² is −0.17, with z along the axis of Vzz. These counts move charge from anions to cations, so they compare only between sites with like neighbours, and to about 0.03 electron. A positive imbalance makes Vzz more positive, but uneven p orbitals, which aren't counted, often outweigh it.", "At Ca, Sn and Ge, a coarser mesh of k-points may change the gradient by up to a quarter, or by 0.04 × 10²¹ V/m² where it is small.", "The remaining notes are on the crystal's structure and ground state.", "The magnetic order is undecided, since the lowest states are too close to rank with confidence. DFT often gives a metal weak moments that the real one lacks, so this one's may not be real."]}, "run_times": {"this_property": ["r²SCAN single point with electric field gradients, 2 runs (11 atoms, spin-polarised): 70 s (8×8×8 k-mesh) and 96 s (10×10×10 k-mesh) on 16 vCPUs (AMD EPYC).", "r²SCAN single point (11 atoms, 8×8×8 k-mesh, spin-polarised): 97 s on 16 vCPUs (Intel Xeon).", "Together these used 70 vCPU-minutes."]}}